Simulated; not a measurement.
{"formula": "CoNi14Pd", "space_group": "Amm2", "property": "Bader charges", "method": {"name": "r²SCAN, with Bader's analysis of the density", "program": "our DFT code", "known_error": "In our tests on over 100 crystals, our DFT code's and VASP's mean charges of an element differed by 0.01 e in the median, and by about 0.3 e at most, in perchlorates, where our DFT code's match a calculation with all the electrons."}, "notes": ["Sites are numbered by element in the order of the structure's list, and are given only where an element's atoms differ by 0.05 e or more.", "A Bader charge is not an oxidation state: in a salt it's usually smaller, and in an alloy it also counts how the atoms share the space.", "Our own script averages the atoms' charges, and gives any maximum of the density on a bond between two like atoms of a non-metal or metalloid to those atoms.", "Electrons between the atoms, as in an electride, count as an atom's unless the density has a maximum there.", "The remaining notes are on the crystal's structure and ground state.", "r²SCAN puts the magnetic metals Cr, Fe and Co too low in energy beside many of their compounds, so one that has been made can seem unstable, most of all where that element is among its competing phases.", "r²SCAN can give a metal moments that are too large, or that the real one lacks, and can choose the wrong order."], "values": {"mean_charges_e": {"Co": 0.26, "Ni": 0.01, "Pd": -0.43}, "charges_of_unlike_sites_e": {"Ni1": -0.03, "Ni2": -0.01, "Ni3": 0.0, "Ni4": 0.06, "Ni5": 0.02, "Ni6": -0.01, "Ni7": 0.02}, "mean_basin_volumes_Å3": {"Co": 10.3, "Ni": 10.7, "Pd": 14.1}}, "structure": {"cell": {"a": 8.132, "b": 4.984, "c": 8.603}, "sites": [["Co", "2a", 0, 0, 0], ["Ni", "2b", 0.5, 0, 0.1648], ["Ni", "2b", 0.5, 0, 0.6651], ["Ni", "4c", 0.2488, 0, 0.8323], ["Ni", "4c", 0.2559, 0, 0.3294], ["Ni", "4d", 0, 0.2489, 0.2481], ["Ni", "4e", 0.5, 0.2489, 0.9145], ["Ni", "8f", 0.2545, 0.2455, 0.0825], ["Pd", "2a", 0, 0, 0.4984]], "relaxed_in": "r²SCAN", "starting_structure": "a calculated one from the Alexandria database"}, "ground_state": {"method": "r²SCAN", "program": "our DFT code", "energy_above_hull_meV_per_atom": 44, "magnetic_order": "ferromagnetic"}, "run_times": {"this_property": ["Our DFT code, r²SCAN single point with Bader charges (16 atoms, 1,200 k-points, spin-polarised): 13 min on 16 vCPUs (Intel Xeon)."]}}